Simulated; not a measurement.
{"formula": "LiTmIn2Cl6", "space_group": "P2_1/c", "property": "relaxed structure and formation energy", "method": {"name": "r²SCAN+rVV10", "program": "our DFT code"}, "notes": ["A learned potential took the relaxation's first steps, and DFT finished it. No distortion of lower symmetry was looked for, except any that an order of spins or orbitals brings, so the crystal may be unstable against one.", "The hull is built from a list of measured and predicted phases of these elements, in the same method. Most of those were relaxed by a learned potential and then loosely by DFT, which in a few left the potential's cell as it was.", "A label such as Cl1 counts that element's sites, in the structure's order.", "The formation energy is relative to bcc Li, hcp Tm (taken without spin, though weak 5d moments would lower that metal by about 25 meV per atom in r²SCAN with 4f frozen), fcc In and Cl₂ molecules.", "Our list of phases has no other structure of this formula, so none was compared.", "Tm is calculated as trivalent, with its 4f electrons held in the core, so their moment and levels are left out. Its PAW file is pslibrary's, regenerated with an added f projector that was set by agreement with VASP.", "Holding 4f in the core leaves false steps in formation energy from one lanthanide to the next. The energy above the hull mostly cancels these steps. A frozen 4f shell overstates the lanthanides' contraction. In our r²SCAN tests against measured cells, insulators' volumes were typically 2% too large with Pr or Nd and 1 to 2% too small with Dy to Tm, against 0.5% too large with Y, La or Lu. Tm's empty 4f level may really lie below the conduction band, and narrow the gap.", "The gap in r²SCAN+rVV10 is usually too narrow, unless a real 4f level lies inside it."], "structure": {"cell": {"a": 7.054, "b": 7.125, "c": 12.369, "beta": 124.63}, "sites": [["Li", "2a", 0, 0, 0], ["Tm", "2d", 0.5, 0, 0.5], ["In", "4e", 0.2441, 0.0425, 0.7479], ["Cl", "4e", 0.1778, 0.2079, 0.4747], ["Cl", "4e", 0.2674, 0.7044, 0.4749], ["Cl", "4e", 0.3023, 0.0051, 0.2489]], "relaxed_in": "r²SCAN+rVV10", "before_relaxation": {"source": "a calculated one from the Alexandria database", "space_group": "P2_1/c", "cell": {"a": 7.218, "b": 7.369, "c": 12.508, "beta": 125.02}, "sites": [["Li", "2a", 0, 0, 0], ["Tm", "2d", 0.5, 0, 0.5], ["In", "4e", 0.2347, 0.0565, 0.7465], ["Cl", "4e", 0.1796, 0.21, 0.4669], ["Cl", "4e", 0.2563, 0.7152, 0.4661], ["Cl", "4e", 0.3164, 0.0114, 0.2495]]}}, "values": {"formation_energy_eV_per_atom": -1.915, "energy_above_hull_meV_per_atom": 8, "band_gap_eV": 3.69, "gap_is_direct": false, "least_direct_gap_eV": 3.75, "density_g_per_cm3": 4.01, "volume_Å3_per_atom": 25.58, "magnetic_order_without_4f_moments": "none", "dimensions_of_bonding": 3, "is_polar": false, "nearest_neighbours_Å": {"Li–Cl": 2.54, "Tm–Cl": 2.58, "In–Cl": 3.2}, "neighbours": {"Li": "6 Cl (4 at 2.54 and 2 at 2.56 Å) [LiCl₆ octahedron]", "Tm": "6 Cl at 2.58 Å [TmCl₆ octahedron]", "In": "8 Cl at 3.20 to 3.57 Å [2 more Cl at 3.89 to 3.92 Å]", "Cl1": "1 Li at 2.54 Å, 1 Tm at 2.58 Å and 3 In (1 at 3.21, 1 at 3.35 and 1 at 3.57 Å)", "Cl2": "1 Li at 2.54 Å, 1 Tm at 2.58 Å and 3 In (1 at 3.24, 1 at 3.40 and 1 at 3.55 Å)", "Cl3": "1 Li at 2.56 Å, 1 Tm at 2.58 Å and 2 In at 3.20 and 3.25 Å"}, "lowest_mixture_of_other_formulas": [{"formula": "TmIn2Cl5", "space_group": "Pnma", "share_of_atoms": 0.8, "formation_energy_eV_per_atom": -1.872, "structure_is_by_analogy": true}, {"formula": "LiCl", "space_group": "Fm-3m", "share_of_atoms": 0.2, "formation_energy_eV_per_atom": -2.126, "structure_is_from": "the Materials Project"}], "energy_above_that_mixture_meV_per_atom": 8}, "notes_on_the_results": {"notes": ["Through its 6 Cl, Li shares faces with 2 In, edges with 4 In, and corners with 6 Tm and 2 In. Through its 6 Cl, Tm shares faces with 2 In, edges with 4 In, and corners with 6 Li and 2 In. Through its 8 Cl, In shares faces with 1 Li and 1 Tm, edges with 2 Li, 2 Tm and 4 In, and corners with 1 Li, 1 Tm and 6 In.", "No moments survive from a start with parallel spins.", "The band gap is indirect, from Γ to the zone-boundary point k = (0.5, 0.5, −0.5). The least direct gap lies at the zone-boundary point k = (0.5, 0.5, −0.5). Here k is in the reciprocal axes of the conventional cell."], "on_the_method": {"known_error": "On compounds with a large volume per atom in our tests, it missed measured formation enthalpies by 0.06 eV per atom and volumes by 1.7% on average. Its competing phases and elements may have used any of our builds. Put on one zero, their energies agreed within 0.13 meV per atom in nine of ten, but about one magnetic run in fifty ended in another state."}}, "run_times": {"relaxation_and_ground_state": ["The learned potential PET-OMat, first guess at the structure, which DFT may not use (20 atoms): 9 s on 4 vCPUs (AMD EPYC).", "Our DFT code, r²SCAN+rVV10 single point (20 atoms, 24 k-points, spin-polarised): 6 s on 16 vCPUs (AMD EPYC).", "Our DFT code, r²SCAN+rVV10 relaxation, 2 runs (20 atoms): 8 s (72 k-points, 2 steps) and 25 s (24 k-points, 7 steps) on 16 vCPUs.", "Our DFT code, r²SCAN+rVV10 single point with band energies, 2 runs (20 atoms, 24 k-points): 10 s (bands at 10 k-points) and 17 s (bands at 53 k-points) on 16 vCPUs (Intel Xeon).", "Together these used 18 vCPU-minutes."]}}